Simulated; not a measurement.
{"formula": "La2Co2O5", "space_group": "Pnma", "property": "altermagnetism and spin splitting", "method": {"name": "r²SCAN+U (U = 2.3 eV on Co)", "program": "dft", "known_error": "Its classing of a given order agreed with a second analysis for all 137 antiferromagnets in our tests, and r²SCAN overstated the largest splitting by 40% in the one metal that we set against photoemission (Yang et al., arXiv:2405.12575)."}, "notes": ["A mean splitting is over a k-mesh with points where symmetry allows no splitting, which in our tests made it typically 5% too low, and can hide most of a small one.", "The remaining notes are on the crystal's structure and ground state.", "In our tests on oxides, the gap in r²SCAN with a U missed measured ones by 0.5 eV on average, and was about as often too wide as too narrow.", "r²SCAN+U can choose the wrong magnetic order, or give one to a crystal that really has none."], "values": {"is_altermagnet": true, "largest_spin_moment_within_a_sphere_μB": 2.51, "wave_type": "d", "mean_splitting_in_the_top_1_eV_of_filled_states_eV": 0.021, "mean_splitting_in_the_bottom_1_eV_of_empty_states_eV": 0.008, "largest_splitting_in_those_filled_states_eV": 0.125, "is_clearly_below_other_sorts_of_order": true, "best_other_order_less_best_altermagnet_meV_per_magnetic_atom": 4.1}, "structure": {"cell": {"a": 5.523, "b": 15.888, "c": 5.676}, "sites": [["La", "8d", 0.0303, 0.1125, 0.4862], ["Co", "4a", 0, 0, 0], ["Co", "4c", 0.0508, 0.25, 0.9467], ["O", "4c", 0.4071, 0.25, 0.8807], ["O", "8d", 0.0326, 0.6407, 0.9213], ["O", "8d", 0.284, 0.0172, 0.7821]], "relaxed_in": "r²SCAN+U (U = 2.3 eV on Co)", "starting_structure": "a calculated one from the Materials Project"}, "ground_state": {"method": "r²SCAN+U", "program": "dft", "energy_above_hull_meV_per_atom": 24, "magnetic_order": "antiferromagnetic"}, "notes_on_the_results": {"notes": ["In the calculated order, spins are opposed in all of the Co2–Co2 pairs at 3.55 Å and in all of the Co1–Co1 pairs at 3.96 Å. An element's sites are numbered as they come in the structure. The real crystal's pattern can be another.", "It is an altermagnet, of d-wave type. No translation or inversion takes one spin's atoms to the other's, but a twofold screw rotation does. So the two spins' bands are split, with a sign that changes across two surfaces through Γ. Of the orders that were searched, the best that isn't an altermagnet lies 6.3 meV per Co higher. That compares the best order of each sort on the structure and k-points of the search's rougher runs, and so leaves out what each gains by relaxing. An order that alternates from cell to cell is no altermagnet. For each of the 7 distinct ways to double the cell, the one that is most like this order was also run, with no atom moved from this order's own relaxed structure. The lowest of those, which alternates across the (010) planes, lies 4.1 meV per Co higher. The energy that is given for the best other order counts the lowest of the doubled cells too.", "The splittings leave out spin–orbit coupling, and are between each band and the same band of the other spin at its k-point. The largest splitting found in the top 1 eV of the filled states is 0.12 eV, between −0.29 and −0.16 eV from the valence top, at a point near k = (0.25, 0.25, 0.3). Bands are paired in order of energy, which understates a splitting where they cross. Here k is in the reciprocal axes of the conventional cell."]}, "run_times": {"this_property": ["r²SCAN+U single point, 8 runs (spin-polarised): from 41 s (36 atoms, 64 k-points) to 3.2 min (72 atoms, 32 k-points) on 16 vCPUs (AMD EPYC), summing to 18 min."]}}